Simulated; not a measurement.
{"formula": "Cu3VTeS3", "space_group": "R3m", "property": "surface energy and band edges", "of": {"face": "(1 0 -1 1)", "terminations": ["2 S, with Cu2V at 1.25 Å beneath it as cut", "Cu, with Te at 1.25 Å beneath it as cut"]}, "method": {"name": "r²SCAN on a slab", "program": "dft"}, "notes": ["The cut breaks 6.6 Cu–S (2.30 Å) bonds per nm², besides 3.3 Cu–V (2.72 Å) contacts, for the two new faces together.", "The slab's two sides differ, so its energy and stress are their means, and any pair of numbers is in the order of the terminations.", "The slab is bare and stoichiometric. A learned potential (PET-OMat) chose its cut.", "The values leave out spin–orbit coupling.", "The remaining notes are on the crystal's structure and ground state.", "r²SCAN puts Cu's and Ag's filled d levels too high, so such a compound's gap is typically 0.6 to 1.1 eV too narrow, and can close."], "caution": "Some of these results are doubtful; see the notes after them.", "values": {"mean_surface_energy_J_per_m2": null, "ionisation_energy_eV": null, "electron_affinity_eV": null}, "structure": {"cell": {"a": 7.944, "c": 9.149}, "sites": [["Cu", "9b", 0.1622, 0.8378, 0], ["V", "3a", 0, 0, 0.1691], ["Te", "3a", 0, 0, 0.448], ["S", "9b", 0.1829, 0.8171, 0.7537]], "relaxed_in": "r²SCAN", "starting_structure": "a calculated one, made by putting other elements into a structure from the Materials Project or the Crystallography Open Database and relaxing it with the learned potential PET-OMat", "slab": {"atoms": 32, "thickness_A": 22.0, "surface_cell": {"a": 5.51, "b": 5.51, "gamma": 92.3}}}, "ground_state": {"method": "r²SCAN", "program": "dft", "energy_above_hull_meV_per_atom": 0, "magnetic_order": "none"}, "notes_on_the_results": {"notes": ["As cut, the slab has an electric field inside, from a polar cut or from charge that passes between its sides, and it wasn't relaxed. Another termination of this face needn't have one. Such a field tilts a slab's levels, and makes its energy depend on its thickness. So its figures are unreliable, and none is given as a value."], "on_the_method": {"known_error": "None applies, since it gives no value."}}, "run_times": {"this_property": ["The learned potential PET-OMat, first guess at the structure, which DFT may not use (8 atoms): 9 s on 4 vCPUs (AMD EPYC).", "The learned potential PET-OMat, screening and relaxations of candidate slabs, 3 runs (at most 128 atoms): from 32 s (1 face) to 2.6 min (12 faces) on 16 vCPUs, summing to 5.0 min.", "r²SCAN single point, 11 runs (cell with vacuum): from 21 s (24 atoms, 24 k-points) to 74 s (32 atoms, 100 k-points) on 16 vCPUs (AMD EPYC), summing to 7.8 min.", "r²SCAN single point, 9 runs: from 14 s (8 atoms, 192 k-points) to 1.8 min (48 atoms, 16 k-points, cell with vacuum) on 4 vCPUs, summing to 7.6 min.", "r²SCAN relaxation in a fixed cell (48 atoms, 9 k-points, cell with vacuum, 5 steps): 85 s on 4 vCPUs (AMD EPYC 9R45).", "r²SCAN relaxation in a fixed cell, 6 runs (cell with vacuum): from 22 s (32 atoms, 9 k-points, 4 steps) to 66 s (64 atoms, 9 k-points, 5 steps) on 16 vCPUs (AMD EPYC), summing to 4.1 min.", "r²SCAN single point with band energies, 3 runs (cell with vacuum): from 64 s (48 atoms, 49 k-points, bands at 7 k-points) to 2.2 min (64 atoms, 16 k-points, bands at 16 k-points) on 16 vCPUs (AMD EPYC), summing to 4.7 min.", "r²SCAN single point with band energies, 2 runs (8 atoms, bands at 1 k-point): 9 s (108 k-points) and 11 s (112 k-points) on 4 vCPUs (AMD EPYC).", "HSE06 single point with band energies (8 atoms, 108 k-points, bands at 5 k-points): 26 s on 16 vCPUs (AMD EPYC).", "HSE06 single point, 3 runs (9 k-points, cell with vacuum): from 55 s (24 atoms) to 3.4 min (48 atoms) on 16 vCPUs (AMD EPYC), summing to 6.2 min.", "Together these used 8.1 vCPU-hours.", "These runs were for 4 cuts of its faces together."]}}